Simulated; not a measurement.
{"formula": "SnGeTe2", "space_group": "Pm", "property": "surface energy and band edges", "of": {"face": "(1 0 0)", "terminations": ["Te, with Ge at 0.30 Å beneath it as cut", "Sn, with Te at 0.19 Å beneath it as cut"]}, "method": {"name": "r²SCAN+rVV10 on a slab", "program": "dft"}, "notes": ["The cut breaks 7.4 Sn–Te (3.03 Å) bonds per nm², besides 7.4 Ge–Te (3.41 Å) contacts, for the two new faces together.", "The slab's two sides differ, so its energy and stress are their means, and any pair of numbers is in the order of the terminations.", "The slab is bare and stoichiometric. A learned potential (PET-OMat) chose its cut.", "The values leave out spin–orbit coupling.", "The remaining notes are on the crystal's structure and ground state.", "With spin–orbit coupling a gap in r²SCAN+rVV10 is usually too narrow, so it needn't be nearer the real one than the gap without."], "caution": "Some of these results are doubtful; see the notes after them.", "structure": {"cell": {"a": 4.478, "b": 4.32, "c": 6.234, "beta": 92.43}, "sites": [["Sn", "1a", 0, 0, 0], ["Ge", "1b", 0.4589, 0.5, 0.5198], ["Te", "1a", 0.0429, 0, 0.4858], ["Te", "1b", 0.5253, 0.5, 0.9706]], "relaxed_in": "r²SCAN+rVV10", "starting_structure": "an ordered model of a disordered alloy, made by putting other elements into a structure from the Materials Project or the Crystallography Open Database and relaxing it with the learned potential PET-OMat", "slab": {"atoms": 20, "thickness_A": 22.4, "surface_cell": {"a": 4.32, "b": 6.23, "gamma": 90.0}}}, "values": {"mean_surface_energy_J_per_m2": null, "ionisation_energy_eV": null, "electron_affinity_eV": null}, "ground_state": {"method": "r²SCAN+rVV10", "program": "dft", "energy_above_hull_meV_per_atom": 34, "magnetic_order": "none"}, "notes_on_the_results": {"notes": ["As cut, the slab seems to have an electric field inside, from a polar cut or from charge that passes between its sides, and it wasn't relaxed. Another termination of this face needn't have one. Such a field tilts a slab's levels, and makes its energy depend on its thickness. So its figures are unreliable, and none is given as a value.", "The remaining notes are on the crystal's structure and ground state.", "In r²SCAN+rVV10, a gap as narrow as this crystal's is often half the real one, or less."], "on_the_method": {"known_error": "None applies, since it gives no value."}}, "run_times": {"this_property": ["The learned potential PET-OMat, first guess at the structure, which DFT may not use (4 atoms): 8 s on 4 vCPUs (Intel Xeon).", "The learned potential PET-OMat, screening and relaxations of candidate slabs, 6 runs (at most 128 atoms): from 26 s (1 face) to 1.8 min (13 faces) on 16 vCPUs, summing to 4.3 min.", "r²SCAN+rVV10 single point, 18 runs: from 13 s (32 atoms, 6 k-points, cell with vacuum) to 78 s (48 atoms, 20 k-points, cell with vacuum) on 16 vCPUs (AMD EPYC), summing to 10 min.", "r²SCAN+rVV10 single point, 6 runs: from 11 s (4 atoms, 280 k-points) to 30 s (8 atoms, 160 k-points) on 4 vCPUs, summing to 1.8 min.", "r²SCAN+rVV10 relaxation in a fixed cell, 4 runs (12 k-points, cell with vacuum): from 52 s (32 atoms, 7 steps) to 91 s (32 atoms, 5 steps) on 16 vCPUs, summing to 4.9 min.", "r²SCAN+rVV10 single point with band energies, 2 runs (48 atoms, 20 k-points, bands at 20 k-points, cell with vacuum): 1.9 to 2.3 min each on 16 vCPUs (AMD EPYC).", "r²SCAN+rVV10 single point with band energies, 2 runs (4 atoms, bands at 1 k-point): 9 s (144 k-points) and 9 s (168 k-points) on 4 vCPUs (AMD EPYC).", "HSE06 single point with band energies, 3 runs (4 atoms, 144 k-points, bands at 5 k-points): 19 to 25 s each on 16 vCPUs (AMD EPYC), summing to 64 s.", "HSE06 single point, 2 runs (32 atoms, 6 k-points, cell with vacuum): 13 to 15 min each on 16 vCPUs (AMD EPYC).", "Together these used 14 vCPU-hours.", "These runs were for 9 cuts of its faces together."]}}